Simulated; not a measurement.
{"material": "amorphous SiO₂/largely crystalline HfO₂ with an oxide layer of 50% Ga and 50% Zr", "family": "dipole layers between amorphous silica and largely crystalline hafnia", "design": {"dopant": "Zr", "codopant": "Ga", "share": 50}, "added_cations_1e14_per_cm2": {"Ga": 3.63, "Zr": 3.63}, "method": "Learned potentials made this structure. NEP89 quenched the two films, and PET-MAD relaxed them, and then, with every mass set to 25 u, melted the middle of the stack at 5000 K, held it at 3200 K for 4.5 ps, cooled it to 1400 K in 9 ps and then to 100 K, and relaxed it. r²SCAN at 500 eV (PAW, Γ point, dipole correction) then relaxed it for up to 12 steps, towards 0.12 eV/Å. Atoms tagged 0 stayed where the potentials put them, and those tagged 2 moved as one body. The undoped stacks' and crystalline oxides' values were calculated beforehand in the DFT code, with the same PAW files. A threshold shift is the vacuum step of a blank, which is the same stack with a layer of HfO₂, less this stack's.", "check_against_measurements": "This method missed its check: for six elements, differences between mean shifts were 0.32 V off, where 0.25 was allowed and predicting no change gives 0.44. That supports a large change's direction, and not its size. The other quantities are unchecked. No measured shift was compared for Ga. No measured shift was compared for Zr.", "limits": "There is no silicon channel, gate metal or fixed charge, and the layer was put at the interface by hand. The potentials have no explicit long-range electrostatics. PET-MAD's energies favour large dipoles more than r²SCAN's do, so it probably exaggerates differences between layers. The slab's free faces can set its gap. The melt's height is fixed by an assumed volume for each oxide, which the added thickness mostly repeats.", "note": "This is one small glass. Its step scatters from glass to glass by 0.6 to 1.2 V, depending on the layer, so only the mean of many is a prediction. A state's shares are as the DFT code divides it among the atoms, and another division would give other shares.", "zero_of_the_shifts": "The blank only adds HfO₂ to HfO₂, which should shift nothing, yet its vacuum step lies 0.26 ± 0.05 V from that of the stack with no layer, for an unknown cause. So the zero of these shifts is unsure by about that much, and those from the blank were mostly more negative than the measured ones.", "threshold_shift_of_all_cells_V": {"mean": 0.006, "standard_error": 0.062, "cells": 125, "mean_from_the_stack_with_no_layer": 0.278}, "r2SCAN": {"vacuum_step_hafnia_less_silica_eV": -2.032, "slab_gap_eV": 4.262, "highest_filled_state_shares": {"Si": 0.02, "O": 0.95, "Hf": 0.02, "Ga": 0.0, "Zr": 0.01}, "lowest_empty_state_shares": {"Si": 0.0, "O": 0.4, "Hf": 0.59, "Ga": 0.0, "Zr": 0.0}, "threshold_shift_V": 0.248, "largest_force_left_eV_per_angstrom": 0.072, "dopants": {"Ga": {"effective_coordination_number": 4.15, "oxygen_bond_angstrom": 1.88, "share_of_its_oxygens_on_Si": 0.5, "share_of_its_oxygens_on_Hf": 0.44}, "Zr": {"effective_coordination_number": 4.9, "oxygen_bond_angstrom": 2.058, "share_of_its_oxygens_on_Si": 0.28, "share_of_its_oxygens_on_Hf": 0.56}}, "Si_O_Si_bridges": 42, "oxygens_on_one_Si": 12, "O_O_bonds": 0}, "structure_from_the_learned_potentials": {"cell_angstrom": [10.5, 10.5, 29.0], "elements": "Si Si Si O O Si O Si O O O O O Si O Si O Si O O O Si O O Si O O O O O Si Si Si O Si Si O Si O O O O Si O Si O O O O O Si Si O O O Si Si O O O Si O O Si O O O O O O O O O O Hf O Hf Hf Hf O O Hf O O O O O O Hf Hf O Hf Hf O O Hf Hf O O Hf Hf Hf O O O Hf O Hf O Hf Hf O O O O O Hf O O Hf O O O O O O O O O O Hf O O O O O Hf O O Hf O O O Hf O Ga Zr O Zr O O Ga Ga O O Zr O O Zr Ga O O O O O O", "tags": "0111111110000101010111011111001000110011111001111100000000010000100101112111222211211221122121221212212121112212111211221111212112112221212222211111111111111111111111", "positions_angstrom": [[6.223, 4.49, 6.604], [6.268, 4.597, 9.653], [8.301, 2.56, 10.81], [4.442, 3.058, 12.398], [0.705, 6.224, 13.513], [1.389, 5.61, 10.656], [1.11, 4.909, 9.235], [10.174, 5.081, 12.949], [8.688, 5.127, 13.538], [4.187, 0.811, 5.953], [7.568, 8.087, 6.055], [6.368, 3.982, 8.131], [7.666, 4.291, 5.856], [4.781, 7.152, 12.612], [9.73, 7.758, 7.536], [2.954, 0.736, 11.478], [4.166, 2.169, 8.147], [6.92, 9.442, 13.482], [9.373, 4.705, 7.79], [9.245, 1.812, 15.185], [2.0, 2.003, 11.705], [2.215, 6.109, 14.074], [4.89, 8.663, 6.408], [3.308, 7.23, 13.423], [10.087, 9.208, 13.073], [6.763, 6.108, 10.097], [10.09, 8.319, 14.445], [6.729, 9.123, 10.544], [3.679, 10.112, 8.246], [10.27, 10.38, 7.263], [7.298, 10.298, 9.526], [9.988, 9.17, 8.277], [6.169, 7.696, 6.864], [6.127, 0.39, 8.428], [6.174, 7.65, 10.068], [4.214, 4.469, 11.662], [9.416, 6.224, 5.506], [9.2, 7.764, 6.001], [9.581, 3.157, 9.986], [2.599, 4.857, 11.49], [5.993, 7.978, 13.405], [10.486, 8.696, 11.541], [1.264, 8.705, 10.504], [8.571, 9.499, 8.954], [10.389, 3.931, 8.802], [4.826, 7.608, 11.035], [7.889, 1.095, 10.256], [7.07, 3.571, 10.566], [1.812, 7.167, 10.524], [8.459, 9.415, 12.958], [9.216, 4.729, 6.16], [3.746, 9.859, 6.626], [6.428, 7.874, 8.487], [5.076, 3.48, 5.998], [2.205, 9.547, 6.086], [0.645, 10.102, 5.93], [0.906, 2.618, 6.261], [0.977, 9.071, 8.897], [0.717, 1.18, 5.458], [4.716, 4.513, 10.125], [3.995, 2.358, 6.527], [5.842, 6.102, 6.565], [2.51, 2.918, 6.135], [4.596, 0.791, 8.909], [4.249, 0.954, 10.472], [0.59, 2.769, 7.881], [10.373, 3.712, 5.584], [2.309, 9.825, 11.007], [10.183, 8.895, 5.235], [5.045, 5.556, 12.564], [3.686, 0.482, 12.95], [2.741, 4.605, 14.081], [9.843, 4.675, 21.943], [2.004, 1.887, 14.677], [8.145, 4.955, 17.836], [10.442, 5.358, 11.369], [1.094, 0.54, 22.236], [6.343, 8.448, 23.333], [2.839, 3.202, 23.335], [6.343, 9.922, 21.944], [6.534, 6.283, 18.101], [9.924, 1.997, 19.652], [6.342, 1.95, 21.75], [4.53, 8.515, 19.523], [1.043, 0.661, 20.108], [4.591, 1.905, 23.708], [1.093, 1.91, 23.708], [4.661, 0.867, 20.151], [6.252, 1.88, 19.386], [9.843, 3.204, 23.335], [2.844, 9.925, 21.949], [9.776, 7.443, 19.62], [6.34, 3.2, 23.335], [1.29, 3.154, 19.717], [1.093, 7.158, 23.709], [9.846, 8.453, 23.337], [4.405, 9.682, 17.679], [2.843, 1.952, 21.75], [6.296, 8.734, 17.748], [4.592, 0.538, 22.235], [4.59, 5.786, 22.228], [10.105, 7.369, 16.094], [6.346, 7.198, 21.746], [4.596, 5.97, 20.06], [8.089, 1.905, 23.706], [1.064, 9.91, 18.286], [7.935, 4.093, 16.155], [2.868, 1.843, 19.679], [8.094, 7.155, 23.702], [1.092, 5.791, 22.232], [6.528, 7.67, 19.647], [1.089, 4.352, 23.762], [8.058, 1.213, 19.967], [2.865, 0.451, 18.26], [1.04, 3.567, 16.821], [4.591, 4.346, 23.756], [0.949, 4.639, 18.455], [1.052, 6.005, 20.109], [9.849, 1.954, 21.751], [2.844, 8.45, 23.335], [5.958, 0.876, 17.665], [6.593, 3.762, 18.711], [1.066, 8.53, 19.852], [1.284, 10.35, 16.217], [8.091, 4.348, 23.757], [8.207, 8.656, 19.785], [9.845, 9.925, 21.948], [10.128, 8.563, 17.66], [4.214, 0.294, 15.789], [6.342, 4.672, 21.943], [2.776, 7.349, 19.667], [9.469, 3.72, 18.79], [4.594, 7.153, 23.702], [2.842, 7.202, 21.748], [9.853, 7.204, 21.749], [10.305, 1.047, 17.927], [8.092, 5.787, 22.231], [4.359, 8.329, 16.085], [2.84, 4.674, 21.946], [8.092, 0.536, 22.235], [4.595, 9.595, 23.76], [8.091, 9.597, 23.761], [1.095, 9.6, 23.765], [4.86, 4.931, 18.374], [6.286, 2.143, 14.594], [5.292, 1.608, 13.062], [8.224, 3.217, 14.273], [4.092, 3.15, 18.832], [0.433, 1.832, 16.08], [8.171, 6.093, 20.032], [8.204, 6.854, 16.144], [6.03, 0.75, 15.786], [1.942, 3.098, 13.223], [4.767, 5.841, 16.491], [2.596, 8.402, 17.837], [6.276, 7.481, 16.242], [6.246, 0.145, 12.699], [2.775, 5.776, 18.185], [2.483, 10.483, 14.604], [3.235, 6.942, 16.665], [8.371, 2.466, 12.405], [6.828, 9.619, 15.14], [0.176, 3.619, 13.457], [0.8, 10.232, 13.432], [1.79, 6.716, 15.594], [10.024, 6.042, 17.878]]}, "structure_after_r2SCAN": {"cell_angstrom": [10.5, 10.5, 29.0], "elements": "Si Si Si O O Si O Si O O O O O Si O Si O Si O O O Si O O Si O O O O O Si Si Si O Si Si O Si O O O O Si O Si O O O O O Si Si O O O Si Si O O O Si O O Si O O O O O O O O O O Hf O Hf Hf Hf O O Hf O O O O O O Hf Hf O Hf Hf O O Hf Hf O O Hf Hf Hf O O O Hf O Hf O Hf Hf O O O O O Hf O O Hf O O O O O O O O O O Hf O O O O O Hf O O Hf O O O Hf O Ga Zr O Zr O O Ga Ga O O Zr O O Zr Ga O O O O O O", "tags": "0111111110000101010111011111001000110011111001111100000000010000100101112111222211211221122121221212212121112212111211221111212112112221212222211111111111111111111111", "positions_angstrom": [[6.223, 4.49, 6.604], [6.331, 4.61, 9.647], [8.339, 2.563, 10.809], [4.511, 3.083, 12.413], [0.855, 6.244, 13.59], [1.483, 5.622, 10.63], [1.127, 4.894, 9.24], [10.324, 5.12, 12.979], [8.834, 5.145, 13.546], [4.187, 0.811, 5.953], [7.568, 8.087, 6.055], [6.368, 3.982, 8.131], [7.666, 4.291, 5.856], [4.932, 7.166, 12.605], [9.73, 7.758, 7.536], [3.04, 0.736, 11.467], [4.166, 2.169, 8.147], [7.104, 9.455, 13.439], [9.373, 4.705, 7.79], [9.457, 1.78, 15.148], [2.089, 2.002, 11.706], [2.393, 6.138, 14.083], [4.89, 8.663, 6.408], [3.472, 7.261, 13.423], [10.275, 9.245, 13.061], [6.859, 6.115, 10.086], [10.28, 8.387, 14.446], [6.766, 9.132, 10.548], [3.679, 10.112, 8.246], [10.27, 10.38, 7.263], [7.305, 10.316, 9.518], [9.988, 9.17, 8.277], [6.169, 7.696, 6.864], [6.127, 0.39, 8.428], [6.244, 7.649, 10.062], [4.309, 4.501, 11.668], [9.416, 6.224, 5.506], [9.2, 7.764, 6.001], [9.617, 3.178, 10.007], [2.689, 4.875, 11.49], [6.176, 7.994, 13.352], [10.635, 8.679, 11.551], [1.365, 8.704, 10.468], [8.571, 9.499, 8.954], [10.389, 3.931, 8.802], [4.9, 7.594, 11.029], [7.91, 1.109, 10.246], [7.106, 3.571, 10.57], [1.928, 7.17, 10.458], [8.642, 9.445, 12.923], [9.216, 4.729, 6.16], [3.746, 9.859, 6.626], [6.428, 7.874, 8.487], [5.076, 3.48, 5.998], [2.205, 9.547, 6.086], [0.645, 10.102, 5.93], [0.906, 2.618, 6.261], [0.977, 9.071, 8.897], [0.717, 1.18, 5.458], [4.784, 4.553, 10.129], [3.995, 2.358, 6.527], [5.842, 6.102, 6.565], [2.51, 2.918, 6.135], [4.596, 0.791, 8.909], [4.328, 0.978, 10.472], [0.59, 2.769, 7.881], [10.373, 3.712, 5.584], [2.412, 9.832, 10.956], [10.183, 8.895, 5.235], [5.175, 5.567, 12.566], [3.84, 0.488, 12.901], [2.907, 4.634, 14.071], [10.211, 4.772, 21.887], [2.225, 1.92, 14.644], [8.489, 5.025, 17.816], [10.568, 5.43, 11.411], [1.462, 0.637, 22.18], [6.711, 8.545, 23.276], [3.207, 3.298, 23.279], [6.711, 10.019, 21.887], [6.856, 6.34, 18.054], [10.28, 2.091, 19.603], [6.71, 2.046, 21.694], [4.858, 8.579, 19.477], [1.404, 0.747, 20.059], [4.959, 2.002, 23.652], [1.461, 2.007, 23.652], [5.028, 0.938, 20.097], [6.605, 1.942, 19.308], [10.211, 3.3, 23.279], [3.212, 10.022, 21.893], [10.127, 7.524, 19.569], [6.708, 3.297, 23.278], [1.667, 3.221, 19.623], [1.461, 7.255, 23.652], [10.214, 8.55, 23.281], [4.733, 9.731, 17.618], [3.211, 2.049, 21.693], [6.626, 8.795, 17.701], [4.961, 0.635, 22.178], [4.958, 5.883, 22.172], [10.412, 7.436, 16.084], [6.714, 7.295, 21.69], [4.95, 6.031, 20.001], [8.457, 2.002, 23.65], [1.392, 9.991, 18.252], [8.277, 4.083, 16.176], [3.239, 1.908, 19.616], [8.462, 7.252, 23.646], [1.46, 5.888, 22.176], [6.866, 7.734, 19.588], [1.457, 4.449, 23.705], [8.412, 1.305, 19.913], [3.208, 0.509, 18.208], [1.258, 3.644, 16.741], [4.959, 4.443, 23.7], [1.296, 4.71, 18.384], [1.407, 6.077, 20.054], [10.217, 2.051, 21.695], [3.212, 8.547, 23.279], [6.279, 0.936, 17.59], [6.944, 3.839, 18.698], [1.418, 8.611, 19.82], [1.547, 10.408, 16.195], [8.459, 4.444, 23.701], [8.544, 8.719, 19.74], [10.213, 10.022, 21.892], [10.451, 8.634, 17.647], [4.487, 0.328, 15.722], [6.71, 4.769, 21.887], [3.116, 7.421, 19.612], [9.822, 3.827, 18.803], [4.962, 7.25, 23.645], [3.21, 7.299, 21.692], [10.222, 7.301, 21.693], [10.612, 1.117, 17.896], [8.46, 5.884, 22.174], [4.682, 8.368, 16.046], [3.208, 4.771, 21.89], [8.461, 0.633, 22.179], [4.963, 9.692, 23.704], [8.459, 9.694, 23.704], [1.463, 9.697, 23.709], [5.208, 4.986, 18.312], [6.478, 2.21, 14.549], [5.437, 1.655, 13.04], [8.434, 3.223, 14.272], [4.461, 3.194, 18.751], [0.657, 1.889, 16.029], [8.52, 6.171, 19.977], [8.528, 6.869, 16.145], [6.307, 0.787, 15.713], [2.11, 3.129, 13.195], [5.101, 5.888, 16.426], [2.918, 8.459, 17.78], [6.604, 7.521, 16.203], [6.391, 0.176, 12.728], [3.124, 5.834, 18.13], [2.72, 10.511, 14.576], [3.561, 6.989, 16.606], [8.466, 2.477, 12.397], [7.067, 9.619, 15.101], [0.338, 3.651, 13.469], [1.026, 10.233, 13.408], [2.052, 6.772, 15.606], [10.367, 6.117, 17.843]]}, "run_times": ["melt and quench of 2 cells with the learned potential PET-MAD, 64 runs (166 atoms): 2,154 to 4,766 s each on 4 vCPUs (AMD EPYC, Intel Xeon).", "r²SCAN relaxation, 128 runs (166 atoms): 99 to 749 s each on 16 vCPUs (AMD EPYC, Intel Xeon).", "HSE06 single point, 4 runs (166 atoms): 464 to 892 s each on 16 vCPUs (AMD EPYC, Intel Xeon)."]}